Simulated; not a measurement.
{"material": "amorphous Al₀.₉Zr₀.₁O₁.₃₃N₀.₁₅ on GaN", "family": "amorphous insulators on GaN and silicon carbide", "design": {"channel": "GaN", "host": "Al", "guest": "Zr", "share": 0.1, "nitrogen": 0.1}, "what": "band alignment of amorphous Al₀.₉Zr₀.₁O₁.₃₃N₀.₁₅ on GaN(0001)", "method": "The line-up is the mean of 10 stacks in r²SCAN, and the insulator's edges are the median of 6 vibrating cells in dielectric-dependent PBE0. All were quenched with the learned potential PET-MAD. The channel's edges are HSE06's, with spin–orbit coupling. The code is our DFT code, but for the channel's lattice and spin–orbit shift and the permittivity, which are VASP's. The interfaces are abrupt, with no interlayer. A stack has a gap if r²SCAN gives it over 0.3 eV at its one k-point. The others are averaged in, and the barriers are unsound if they are the majority. VASP is version 6.6.1, in our patched build r9 for the channel, and our patched build r10 for the permittivity. Stacks and cells of the glass are tested by their structures, with limits of our own, and those that fail are left out of the means. A stack fails if no chain of bonds leads through its insulator, if it holds a molecule of N₂, or if it partly crystallised. A cell of the glass fails for either of the last two reasons, and also counts as partly crystallised if neighbouring cations' bond-order vectors q₆ overlap by over 0.5 on average. One with a bond between two anions is also run in r²SCAN on 2×2×2 k-points, and fails unless it has a gap of at least 0.5 eV there. Any that fail several tests are counted under only one. The method's own check against measurements was made without these tests. In 2 of the 6 cells of the glass that count, the conduction edge passes over a different number of empty levels in the snapshot than at rest, so its shift with the vibrations is partly a change of level. PET-MAD gives forces in two ways, as the gradient of its energy and by a quicker direct prediction, which needn't agree with it. The glass alone was quenched with the gradient. The stacks, and the glasses in the method's own check against measurements, were quenched with the direct forces. On average, the middles of the stacks' films are 93% as dense as the glass. In 1 of the 10 stacks that count, the film has a bond between two anions. The optical permittivity is from r²SCAN in VASP.", "check_against_measurements": {"summary": "Barriers for holes were compared with 18 photoemission values from three groups, mostly of simple oxides on GaN. A change of insulator within one group's values was 0.63 eV off, against 1.03 eV for predicting no change, but among the metal oxides alone it was hardly better than predicting no change. Barriers for electrons failed the same check (1.6 eV off, no better than no change), and oxynitrides, the interface's own dipole and the other properties are unchecked.", "properties": {"barrier for holes": {"bar": "missed, with an error in a change of 0.63 eV, where 0.5 was allowed and predicting no change gives 1.03", "least_change_taken_as_resolved": "0.65 eV"}}, "failed": {"barrier for electrons": "an error in a change of 1.63 eV, against a bar of 0.50 and 1.60 for predicting no change"}}, "known_limit": "Against 12 measured cases on GaN and SiC, ten of this method's conduction edges were within about 0.8 eV, as often high as low. MgO's was about 3 eV too low, and that of an oxide of Al and Ti 1.5 eV too high. So a change in the barrier for electrons between insulators was no better than predicting none.", "caveats": ["By our own rule, a cell is partly crystallised if its cations' strongest Bragg peak is over half a perfect crystal's. Glassy ones have 0.15 to 0.4 of it, and some lie between.", "The hybrid's gaps of these glasses can miss those of real films by about 2 eV either way. Silica's is 9.9 eV against a measured 8.9 (Afanas'ev and Stesmans, 2000), and MgO's barriers on GaN are 2.3 eV for holes and 0.1 for electrons, against a measured 1.2 and 2.8 (Supardan and colleagues, 2019)."], "against_photoemission": "This very pair wasn't compared. In the check's Al₂O₃ on GaN, the insulator's conduction edge over the channel's valence edge is 0.13 eV above the median of 3 series of measurements (whose values span 0.8 eV), and the barrier for holes is within 0.1 eV of the median of 2 series of measurements (whose values span 0.8 eV). Nitrogen moves the valence edge, and this design may miss by another amount.", "percent_of_stacks_with_a_gap": 90.0, "channel_gap_ev": 3.154, "values": {"electron_barrier_ev": 2.14, "hole_barrier_ev": 1.075, "insulator_gap_ev": 6.368, "density_g_cm3": 3.361, "optical_permittivity": 3.126}, "standard_errors_of_sampling": {"electron_barrier_ev": 0.142, "hole_barrier_ev": 0.151, "insulator_gap_ev": 0.129, "density_g_cm3": 0.035, "optical_permittivity": 0.023}, "tests_of_the_structures": {"stacks": {"calculated": 10, "passed": 10}, "cells_of_the_glass": {"calculated": 6, "passed": 6}}, "definitions": "The barrier for holes is the channel's valence edge less the insulator's, and that for electrons is the insulator's conduction edge less the channel's. By our own rule, the glass's valence edge passes over one filled level for every 20 anions, which in oxides usually puts it 0.2 to 0.7 eV under the highest, and with nitrogen can put it further. Its conduction edge passes over up to as many empty levels that are spread over fewer than ten atoms.", "run_times": ["r²SCAN and HSE06 on the channel's crystal in our DFT code (4 atoms): 11 s on 16 vCPUs (Intel Xeon).", "melt and quench of the insulator on the channel with PET-MAD, 10 runs (303 atoms): 1,510 to 3,004 s each on 16 vCPUs (AMD EPYC).", "r²SCAN relaxation of the stack in our DFT code, 10 runs (393 atoms): 268 to 513 s each on 16 vCPUs (AMD EPYC, Intel Xeon).", "melt, quench and vibrations of the glass with PET-MAD, on its energy's gradient, 6 runs (124 atoms): 4,601 to 4,819 s each on 4 vCPUs (AMD EPYC).", "r²SCAN relaxation of the glass in our DFT code, 6 runs (124 atoms): 85 to 219 s each on 16 vCPUs (AMD EPYC, Intel Xeon).", "levels of the glass in our DFT code, once with HSE06 and twice with dielectric-dependent PBE0, 6 runs (124 atoms): 155 to 206 s each on 16 vCPUs (AMD EPYC)."]}